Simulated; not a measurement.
{"formula": "AgAsO2", "space_group": "C2", "property": "spontaneous polarisation and its reversal", "method": {"name": "r²SCAN, by the Berry phase along a path from a relaxed non-polar structure, at 0 K", "program": "The DFT code, with our own scripts for that structure, the path, the branch and the barrier", "known_error": "No measurement tests this route's polarisation, but those of 22 ferroelectric phases were typically 28% from the measured ones in our tests."}, "notes": ["The polarisation by this route is the change from the reference, a non-polar structure halfway to the reversed crystal, on the one branch that the Berry phase follows over 6 points of a path from there to the crystal, which are interpolated and not relaxed. It is the charge that this route carries, and one that moves other atoms, or turns whole molecules, can give another size or the opposite sign.", "The reference was relaxed with its symmetry held, and is given with its own axes, origin and order of sites.", "The shifts of the crystal's sites run from the reference to the crystal, and are measured from the mean of the O atoms.", "The reference is the top of the path. Another route could be easier.", "The ideal field comes from the path's steepest slope of the energy against the polarisation, with the whole crystal turning over at once. Real crystals switch at far lower fields, by moving the walls between domains, if they don't break down first.", "Of five far references that were found, DFT was given only the two that a learned potential, PET-OMat, chose after relaxing each itself. No value here is the potential's.", "References were sought only in the crystal's primitive cell. An antipolar order that needs a larger cell wasn't tried, and could lie far lower, even below the crystal.", "The remaining notes are on the crystal's structure and ground state.", "r²SCAN puts Cu's and Ag's filled d levels too high, so such a compound's gap is typically 0.8 to 1.5 eV too narrow, and can close."], "caution": "Some of these results are doubtful; see the notes after them.", "structure": {"cell": {"a": 9.373, "b": 4.515, "c": 6.743, "beta": 110.75}, "sites": [["Ag", "4c", 0.1142, 0, 0.3272], ["As", "4c", 0.1657, 0.9406, 0.8324], ["O", "4c", 0.2131, 0.5579, 0.9033], ["O", "4c", 0.2255, 0.4964, 0.3197]], "relaxed_in": "r²SCAN", "starting_structure": "a calculated one from the Materials Project"}, "values": {"spontaneous_polarisation_μC_per_cm2": null, "switching_barrier_upper_bound_meV_per_atom": 58.9, "polar_well_depth_upper_bound_meV_per_atom": 58.9, "ideal_switching_field_upper_bound_MV_per_cm": 22.2, "polarisation_by_this_route_μC_per_cm2": 43.0, "its_components_along_the_axes_μC_per_cm2": {"b": -43.0}, "quanta_between_branches_μC_per_cm2": {"b": 54.2}, "shifts_along_the_polarisation_Å": {"Ag": 0.12, "As": 0.39, "O1": -0.14, "O2": 0.14}, "reference_band_gap_eV": 2.57, "reference_energy_above_the_crystal_meV_per_atom": 58.9, "reference_structure": {"space_group": "C2/m", "cell": {"a": 9.834, "b": 4.035, "c": 6.963, "beta": 112.34}, "sites": [["Ag", "4i", 0.1089, 0, 0.3236], ["As", "4i", 0.1628, 0, 0.831], ["O", "4i", 0.2632, 0, 0.6781], ["O", "4i", 0.2935, 0, 0.0972]]}}, "ground_state": {"method": "r²SCAN", "program": "dft", "energy_above_hull_meV_per_atom": 53, "magnetic_order": "none"}, "notes_on_the_results": {"notes": ["The polarisation is given as this route's and not as the crystal's, since the route breaks covalent bonds of As and O, and so doesn't show that a field could reverse the crystal.", "The path has a gap at every point that was calculated.", "The search went on to far references, which take a large shear, or a shift of over 1.2 Å for some atom or 0.56 Å as a root mean square. Their paths' values are printed only for comparison, since a real crystal may well not switch by so long a route.", "A far one, in space group Imma, lies 201 meV per atom above the crystal. Its unrelaxed path's barrier is 436 meV per atom, and it carries 65.4 μC/cm².", "A far one, in space group Immm, lies 515 meV per atom above the crystal. It gives no polarisation, since it has no gap, or one under 0.15 eV, in r²SCAN (whose gaps are usually too narrow)."]}, "run_times": {"this_property": ["r²SCAN relaxation, 5 runs (8 atoms): from 8 s (72 k-points, 2 steps) to 22 s (72 k-points, 13 steps) on 4 vCPUs (Intel Xeon), summing to 80 s.", "r²SCAN relaxation (8 atoms, 320 k-points, 12 steps): 8 s on 16 vCPUs (AMD EPYC).", "r²SCAN single point, 3 runs (8 atoms): from 11 s (288 k-points) to 20 s (960 k-points) on 4 vCPUs (Intel Xeon), summing to 43 s.", "r²SCAN single point with band energies, 5 runs (8 atoms): from 7 s (72 k-points, bands at 22 k-points) to 18 s (160 k-points, bands at 182 k-points) on 4 vCPUs (Intel Xeon), summing to 55 s.", "r²SCAN single point with Berry-phase polarisation, 16 runs (8 atoms): from 10 s (144 k-points) to 36 s (8×8×8 k-mesh) on 4 vCPUs (Intel Xeon), summing to 6.6 min.", "The learned potential PET-OMat, screening of polarisation-switching paths (8 atoms, 5 paths): 21 s on 4 vCPUs (Intel Xeon).", "Together these used 42 vCPU-minutes."]}}